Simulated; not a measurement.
{"formula": "Hf6TaSn", "space_group": "Pm-3", "property": "electric field gradients and quadrupole couplings", "method": {"name": "r²SCAN", "program": "dft", "known_error": "In our tests on 74 crystals, 83 quadrupole couplings of various elements lay typically 10% from the measured ones, and within 25% four times in five, though small ones can be far off."}, "notes": ["The gradients are for atoms at rest. Vzz is the tensor's principal value of largest size. A coupling is the size of eQVzz/h, for the isotope's tabulated quadrupole moment Q (Stone, IAEA, INDC(NDS)-0833, 2021).", "Spin–orbit coupling is left out, which can move the gradients at and beside Hf, Ta and Sn. In our tests it moved some heavy elements' by next to nothing, and Bi's in Bi₂Se₃ by over half."], "values": {"sites": {"Hf": {"Vzz_1e21_V_per_m2": -27.9, "asymmetry": 0.61, "Vzz_axis": "along ⟨100⟩", "isotope": "177Hf", "quadrupole_coupling_size_MHz": 2273, "highest_NQR_line_MHz": 468}, "Ta": {"Vzz_1e21_V_per_m2": 0.0}, "Sn": {"Vzz_1e21_V_per_m2": 0.0}}}, "structure": {"cell": {"a": 5.562}, "sites": [["Hf", "6f", 0.2448, 0, 0.5], ["Ta", "1a", 0, 0, 0], ["Sn", "1b", 0.5, 0.5, 0.5]], "relaxed_in": "r²SCAN", "starting_structure": "a calculated one from the Alexandria database"}, "ground_state": {"method": "r²SCAN", "program": "dft", "energy_above_hull_meV_per_atom": 89, "magnetic_order": "none"}, "run_times": {"this_property": ["r²SCAN single point with electric field gradients (8 atoms, 2,662 k-points): 28 s on 16 vCPUs (Intel Xeon).", "r²SCAN single point with electric field gradients (8 atoms, 1,024 k-points): 36 s on 4 vCPUs (Intel Xeon).", "Together these used 9.9 vCPU-minutes."]}}